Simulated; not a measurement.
{"property": "core-level binding energies and their shifts (XPS)", "surface": "bare diamond(100), with symmetric dimers (2×1)", "species": "AlMe2Cl (chlorodimethylaluminium), after a reaction on the surface. It is split into CH2AlCl (bonded to the surface's C), CH3 (bonded to the surface's C) and H (bonded to the surface's C). Within the adsorbate 1 Al–C and 1 C–H bonds opened.", "structure_from": "r²SCAN+rVV10 in our DFT code relaxed it, after a search with a learned potential. That search was for the whole adsorbate and met this product on the way, so other products may lie lower, and the barrier to it wasn't calculated. In that functional it lies at -6.76 eV from the clean slab and the free adsorbate.", "series": ["Core levels of the products of the adsorption of AlMe2Cl on the bare (100) faces of group IV, changing the crystal"], "slab": "The slab was cut from the bulk crystal, with 8 atomic layers and a back of H-ended dimers. The lowest 3 layers and their H are held. Here its cell has 130 C, 22 H, Al and Cl in all, on 1.01 nm², which makes 0.99 of the added species per nm².", "definition": "A binding energy is the energy that takes one electron out of that atom's core shell, with the other electrons relaxed and the nuclei held, as in the main line of an X-ray photoelectron spectrum (XPS). It counts from the clean face's vacuum level, with the substrate's own lines held where they are on the clean face, as spectra are aligned in practice. A measured spectrum counts from the sample's Fermi level, and so lies several eV lower, so it's the distances between the lines here, the substrate's included, that compare with one. A shift is this line less the other, so that a positive one is a higher binding energy. Its initial-state part is the change in the depth of the shell's Kohn–Sham level without a hole, and its final-state part is the rest, which is negative where the hole is better screened. Satellites, multiplets and vibrations are left out.", "method": "Plane-wave PAW DFT in VASP 6.6.1, in r²SCAN, HSE06 and PBEsol, all on that one structure, with a cutoff of 450 eV, real-space projectors, Gaussian smearing of 0.05 eV, a shifted 2×2 mesh, and the Coulomb kernel cut off across the vacuum. The PAW files are C, H, Al_GW and Cl_GW. Each energy is the difference of two self-consistent total energies, with and without the hole (ΔSCF). The hole is spherical and has no spin, and the rest of the core is frozen. The runs have no spin. The electron leaves the slab. Our own classical correction turns the thin slab, with a hole in every cell, into a thick solid with one hole. It treats the hole as a charge in a layered dielectric (after Komsa and Pasquarello, Phys. Rev. Lett. 110, 095505, 2013), whose permittivity is the slab's own answer to a field in r²SCAN. With a hole the bands' fillings are held, with few or no empty bands, so VASP's warnings of too few bands and of their order are expected. The energy is minimised until a step gains under 3 meV, or for at most 16 steps (twice, if those still gain over 30), in PBEsol from the ground state's orbitals, and then in each other functional from the last one's. That aims at the state which grows out of the ground state, though where the hole pulls an empty level down, electrons can drift into it. HSE06 took one point of that mesh, plus r²SCAN's change from there to the whole mesh. Charges are Bader's, from critic2, and count the hole's own. They're only a rough guide to a shift, since a hole makes its atom's basin swell, and the border between two atoms of one element moves easily. So a species' gain of Bader electrons overstates what the hole draws from the slab, most of all where its atom is bonded to the surface. A bond here is a distance within about 0.4 Å of the sum of two covalent radii. For H that is 0.3 Å, so a line's fragment may be named without an H that bridges to the surface.", "scale": "The calculation gives only differences, so each functional is made to match one measured line of each element, which no shift depends on: Al 2p3/2 at 72.7 eV from the Fermi level in aluminium (as given by Preobrajenski et al., 2021), with HSE06 made to match r²SCAN on AlCl3 gas instead; C 1s at 290.84 eV in CH4 gas (as given by Wang and Chong, 2025); Cl 2p3/2 at 207.39 eV in HCl gas (as given by Beach, 1985). ", "known_errors": "Our lab check was on bare and ended faces of Si, Ge, diamond and SiC, small organic molecules on Si and Ge, and bare III–V faces. r²SCAN missed 31 measured shifts between two lines of one element in one sample by 0.12 eV on average, or 25% of their mean size (HSE06 by 0.12 eV and PBEsol by 0.14 eV), and by 0.6 at most, and had the right sign in 24 of the 25 of 0.2 eV or more. It missed 6 distances between lines of unlike elements by 0.17 eV on average, or 0.06% (HSE06 by 0.16 eV and PBEsol by 0.24 eV), and by 0.3 at most. In a change of those from one species or surface to another it missed by 0.23 eV, or 25% of the changes' mean size. That met our own marks. It had no case like this one, with such a species on this sort of substrate, so these values' errors may be larger. The scale of Al is set in a metallic crystal, and carries over to other materials less well. On such scales r²SCAN's binding energies of gases were off from measurements by -0.1 to +0.1 eV for Sn, -1.2 to -0.3 eV for Ti, -1.1 to -0.3 eV for Cr, +0.3 to +0.4 eV for Fe and +0.2 to +0.9 eV for Co (at most 0.3%), and no other element was tested. A distance between such a line and another element's has that error too, and shifts between like compounds should be surer. On the molecules by which we chose the PAW files, r²SCAN's shifts differed on average from those of all-electron PySCF, whose whole core relaxes, by 0.15 eV for Al (6%; 6 molecules; 0.09 eV in the final-state part alone), 0.05 eV for C (1%; 10 molecules; 0.03 eV in the final-state part alone) and 0.09 eV for Cl (3%; 7 molecules; 0.03 eV in the final-state part alone). In tests on a few insulators and semiconductors, a line moved by 0.03 eV on average and 0.16 at most with the holes twice as far apart, at the same coverage (21 holes, in PBEsol); by 0.03 eV on average and 0.10 at most with a thicker slab (9 holes, in PBEsol); by 0.01 eV on average and 0.08 at most with a finer k-mesh (15 holes, in PBEsol); by 0.03 eV on average and 0.13 at most with a cutoff of 600 eV and exact projectors (9 holes, in r²SCAN). No shift of a surface species from a free molecule was checked against measurements, and such a one also has the error of the face's vacuum level. The lines are for this coverage, and include the field of the species in the other cells. In three PBEsol tests outside metals, a quarter of the coverage moved a line by 0.14 to 0.37 eV, or 14 to 27% of the species' change to the vacuum level. A line also depends on its structure: bonds 0.02 Å shorter moved one molecule's Hf 4f by 0.22 eV.", "substrate": {"about": "Its own lines are of a hole on one atom near the clean slab's middle, which is only 3 Å under its outermost atoms, moved by their initial-state shifts to the mean of that element's atoms there.", "binding_energy_eV": {"C 1s": {"r²SCAN": 290.95, "HSE06": 291.0, "PBEsol": 291.06}}, "standard_deviation_of_those_atoms'_levels_in_r²SCAN_eV": {"C": 0.3}, "electronic_permittivity_in_the_slab's_middle_in_r²SCAN": 6.2, "change_of_the_vacuum_level_from_the_clean_face's_in_r²SCAN_eV": -0.57}, "lines": [{"line": "Al 2p3/2", "atom": "Al1", "which_is": "Al in CH2AlCl, bonded to C and Cl, and to C of the surface", "atoms_like_it_with_itself": 1, "bond_lengths_ang": {"C": [1.96], "Cl": [2.08], "surface C": [1.96]}, "height_over_the_clean_face's_outermost_heavy_atom_ang": 1.9, "binding_energy_eV": {"r²SCAN": 79.82, "HSE06": 79.84, "PBEsol": 79.65}, "shifts": [{"from": "free AlMe2Cl's Al bonded to 2 C and Cl", "eV": {"r²SCAN": -0.63, "HSE06": -0.6, "PBEsol": -0.72}, "initial-state_part_in_r²SCAN_eV": 1.2, "final-state_part_in_r²SCAN_eV": -1.83}], "in_r²SCAN": {"bader_charge_without_and_with_the_hole_e": [2.24, 2.18], "species'_gain_of_bader_electrons_with_the_hole": 0.57, "correction_for_the_hole's_images_already_included_eV": 2.85}}, {"line": "C 1s", "atom": "C2", "which_is": "C in CH2AlCl, bonded to 2 H and Al, and to C of the surface", "atoms_like_it_with_itself": 1, "bond_lengths_ang": {"H": [1.09, 1.1], "Al": [1.96], "surface C": [1.54]}, "height_over_the_clean_face's_outermost_heavy_atom_ang": 1.6, "binding_energy_eV": {"r²SCAN": 289.31, "HSE06": 289.35, "PBEsol": 289.38}, "shifts": [{"from": "the substrate's own line", "eV": {"r²SCAN": -1.64, "HSE06": -1.65, "PBEsol": -1.68}, "initial-state_part_in_r²SCAN_eV": -2.03, "final-state_part_in_r²SCAN_eV": 0.39}, {"from": "free AlMe2Cl's C bonded to 3 H and Al", "eV": {"r²SCAN": -0.6, "HSE06": -0.59, "PBEsol": -0.61}, "initial-state_part_in_r²SCAN_eV": 1.28, "final-state_part_in_r²SCAN_eV": -1.88}], "in_r²SCAN": {"bader_charge_without_and_with_the_hole_e": [-0.66, -1.35], "species'_gain_of_bader_electrons_with_the_hole": 0.64, "correction_for_the_hole's_images_already_included_eV": 2.8}}, {"line": "Cl 2p3/2", "atom": "Cl3", "which_is": "Cl in CH2AlCl, bonded to Al", "atoms_like_it_with_itself": 1, "bond_lengths_ang": {"Al": [2.08]}, "height_over_the_clean_face's_outermost_heavy_atom_ang": 3.5, "binding_energy_eV": {"r²SCAN": 205.26, "HSE06": 205.25, "PBEsol": 205.2}, "shifts": [{"from": "free AlMe2Cl's Cl bonded to Al", "eV": {"r²SCAN": -0.09, "HSE06": -0.08, "PBEsol": -0.17}, "initial-state_part_in_r²SCAN_eV": 1.26, "final-state_part_in_r²SCAN_eV": -1.35}], "in_r²SCAN": {"bader_charge_without_and_with_the_hole_e": [-0.81, 0.01], "species'_gain_of_bader_electrons_with_the_hole": 0.28, "correction_for_the_hole's_images_already_included_eV": 3.16}}, {"line": "C 1s", "atom": "C4", "which_is": "C in CH3, bonded to 3 H, and to C of the surface", "atoms_like_it_with_itself": 1, "bond_lengths_ang": {"H": [1.09, 1.09, 1.1], "surface C": [1.52]}, "height_over_the_clean_face's_outermost_heavy_atom_ang": 1.5, "binding_energy_eV": {"r²SCAN": 290.39, "HSE06": 290.4, "PBEsol": 290.34}, "shifts": [{"from": "the substrate's own line", "eV": {"r²SCAN": -0.56, "HSE06": -0.6, "PBEsol": -0.72}, "initial-state_part_in_r²SCAN_eV": -1.38, "final-state_part_in_r²SCAN_eV": 0.82}, {"from": "free AlMe2Cl's C bonded to 3 H and Al", "eV": {"r²SCAN": 0.48, "HSE06": 0.46, "PBEsol": 0.34}, "initial-state_part_in_r²SCAN_eV": 1.93, "final-state_part_in_r²SCAN_eV": -1.45}], "in_r²SCAN": {"bader_charge_without_and_with_the_hole_e": [-0.05, -1.15], "species'_gain_of_bader_electrons_with_the_hole": 0.63, "correction_for_the_hole's_images_already_included_eV": 2.78}}, {"line": "C 1s", "atom": "C5", "which_is": "surface C bonded to 3 C, and to C of the species", "atoms_like_it_with_itself": 2, "bond_lengths_ang": {"C": [1.54, 1.56, 1.63], "species C": [1.54]}, "height_over_the_clean_face's_outermost_heavy_atom_ang": 0.2, "binding_energy_eV": {"r²SCAN": 290.61, "HSE06": 290.71, "PBEsol": 290.73}, "shifts": [{"from": "the substrate's own line", "eV": {"r²SCAN": -0.34, "HSE06": -0.29, "PBEsol": -0.33}, "initial-state_part_in_r²SCAN_eV": -0.32, "final-state_part_in_r²SCAN_eV": -0.02}], "in_r²SCAN": {"bader_charge_without_and_with_the_hole_e": [0.02, -0.91], "range_of_the_like_atoms'_initial-state_shifts_from_this_one_eV": [0.0, 0.1], "correction_for_the_hole's_images_already_included_eV": 2.58}}, {"line": "C 1s", "atom": "C6", "which_is": "surface C bonded to H and 3 C", "atoms_like_it_with_itself": 1, "bond_lengths_ang": {"H": [1.09], "C": [1.53, 1.53, 1.63]}, "height_over_the_clean_face's_outermost_heavy_atom_ang": 0.1, "binding_energy_eV": {"r²SCAN": 290.44, "HSE06": 290.51, "PBEsol": 290.52}, "shifts": [{"from": "the substrate's own line", "eV": {"r²SCAN": -0.52, "HSE06": -0.49, "PBEsol": -0.54}, "initial-state_part_in_r²SCAN_eV": -0.67, "final-state_part_in_r²SCAN_eV": 0.15}], "in_r²SCAN": {"bader_charge_without_and_with_the_hole_e": [0.0, -0.99], "correction_for_the_hole's_images_already_included_eV": 2.56}}, {"line": "C 1s", "atom": "C7", "which_is": "surface C bonded to 3 C, and to Al of the species", "atoms_like_it_with_itself": 1, "bond_lengths_ang": {"C": [1.52, 1.55, 1.65], "species Al": [1.96]}, "height_over_the_clean_face's_outermost_heavy_atom_ang": 0.1, "binding_energy_eV": {"r²SCAN": 289.5, "HSE06": 289.61, "PBEsol": 289.68}, "shifts": [{"from": "the substrate's own line", "eV": {"r²SCAN": -1.45, "HSE06": -1.39, "PBEsol": -1.38}, "initial-state_part_in_r²SCAN_eV": -1.26, "final-state_part_in_r²SCAN_eV": -0.19}], "in_r²SCAN": {"bader_charge_without_and_with_the_hole_e": [-0.63, -1.19], "correction_for_the_hole's_images_already_included_eV": 2.61}}], "agreement_of_the_functionals": {"shifts_whose_sign_they_agree_on": 8, "shifts_whose_sign_they_disagree_on": 0, "other_shifts_within_0.1_eV_of_zero_in_one_or_more": 1, "their_mean_span": "0.08 eV, or 12% of the shifts' mean size"}, "clean_face's_top_atoms'_binding_energies_in_r²SCAN_eV": ["C bonded to 3 C, 0.0 Å deep: 289.79", "C bonded to 4 C, 0.7 Å deep: 290.90", "C bonded to 4 C, 1.7 Å deep: 290.50", "C bonded to 4 C, 1.5 Å deep: 291.21"], "structure": {"about": "In Å, with z along the outward normal. The atoms with lines are numbered, and the rest of the species and the slab's nearest atoms follow.", "cell_ang": [[10.062, 0.0, 0.0], [0.0, 10.062, 0.0], [0.0, 0.0, 21.0]], "atoms": ["Al1 0.00 0.00 0.00", "C2 -1.93 -0.18 -0.29", "Cl3 1.14 0.59 1.64", "C4 0.58 -3.01 -0.32", "C5 -1.98 -0.78 -1.70", "C6 -1.98 -2.41 -1.76", "C7 0.53 -0.76 -1.73", "H -0.23 -2.64 0.32", "H 1.53 -2.76 0.16", "H 0.49 -4.10 -0.33", "H -2.43 0.80 -0.27", "H -2.47 -0.80 0.43", "H -2.01 -2.86 -0.77", "C 1.77 -0.43 -2.54", "C 0.53 -2.41 -1.72", "C -0.72 -2.76 -2.57", "C -3.22 -2.76 -2.57", "C -3.22 -0.43 -2.54", "C -0.72 -0.44 -2.57", "C -0.72 -1.58 -3.57", "C -3.21 -1.57 -3.59", "C 1.76 -1.58 -3.58", "C 0.53 -5.96 -1.88", "C 1.77 -2.75 -2.56", "C 3.04 -0.91 -1.88", "C -4.49 -2.29 -1.89", "C -4.49 -0.92 -1.88", "C -1.98 2.74 -1.89", "C 3.04 -2.29 -1.89", "C -0.73 0.90 -3.37", "C 1.79 0.90 -3.36", "C -0.72 -4.12 -3.36", "C -3.24 -4.12 -3.35", "C -3.24 0.90 -3.35", "C -1.97 -1.58 -4.43", "C 0.52 -1.58 -4.43"]}, "run_times": ["the ground state of a slab in VASP, in PBEsol and then r²SCAN, with its answer to a field (154 atoms): 587 s on 16 vCPUs (AMD EPYC).", "the ground state of a slab in VASP, in PBEsol and then r²SCAN and then HSE06 (154 atoms): 1,483 s on 16 vCPUs (Intel Xeon).", "a core hole of a slab in VASP, in PBEsol and then r²SCAN, 7 runs (154 atoms): 235 to 445 s each on 16 vCPUs (AMD EPYC, Intel Xeon).", "a core hole of a slab in VASP, in PBEsol and then r²SCAN and then HSE06, 7 runs (154 atoms): 472 to 1,039 s each on 16 vCPUs (AMD EPYC, Intel Xeon)."]}